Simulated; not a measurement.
{"step": "CNH2* → CNH* + H*", "face": "C49-TiSi₂(021)", "about": "Part of a network of reactions for the thermal atomic layer deposition of TiSi2 on itself. The slab was cut from the crystal at rev-vdW-DF2's lattice (a = 3.537, b = 13.585, c = 3.572 Å), and is 8.6 Å thick, with its lowest 56% of atoms held and Si outermost. In rev-vdW-DF2 it had the lowest surface energy, by only 0.1%, of 34 endings of 9 low-index faces that aren't polar, each in its smallest cell, at chemical potentials midway between those of the film's equilibria with its two neighbouring solids. In rev-vdW-DF2's tests of this slab with Cl, CO and an adatom, a finer k-mesh than the energies' moved an energy of adsorption by up to 0.010 eV (0.7%), a wider cell (where the site was the same) by 0.01 eV (0.8%), and more held layers by 0.04 eV (3.3%), where the percentages are of those energies' mean size. By rev-vdW-DF2's static energies this ending would take up more Si even at the film's Si-poor limit, so a lone fragment here binds to a face that would probably be partly covered. The solid TiSi2 of a cycle's reactions is the usual form, against which this one's static energy is -0.015 eV an atom in rev-vdW-DF2. The film is taken to be this form of the crystal, though it may grow in another, or be amorphous.", "method": "Plane-wave PAW DFT in our DFT code. rev-vdW-DF2 made the structures and vibrations, from starts that learned potentials proposed, and r²SCAN+rVV10, optB88-vdW and RPBE are single points on those structures. optB88-vdW is close kin to rev-vdW-DF2, so their agreement shows little, and RPBE has no dispersion, so it binds large fragments too weakly. A star marks what is adsorbed. Each fragment is alone in its cell on a clean face, where a film that grows is crowded and rough. Energies are electronic, with no zero-point energy unless they say so. The slab is Ti30Si60, with its lowest 50 atoms held, in a cell of 1.36 nm² by 25 Å, with a dipole correction. Its k-mesh is 2×2 shifted for structures and 3×3 for energies, which are extrapolated from a Gaussian smearing of 0.2 eV. Each energy had a search for lower electronic states. rev-vdW-DF2's also tested for a magnet, and the other methods have spin only where it found one. Wavenumbers are with the slab held still, so by the reduced mass the stretch of a bond to one of its atoms is too low, by up to about half where that atom is much the lighter. Reactants and products are each at their lowest found, and apart, from runs that aren't among those timed here. Atoms count as bonded within 1.22 times the sum of their covalent radii plus 0.1 Å, and hollows of different stacking aren't told apart.", "search": "The learned potential PET-MAD began 18 scans and 40 guesses with the bonds half made, and refined the lowest, which it also tried at 24 other places. Another learned potential climbed from 32 copies of the lowest tops. DFT tried 1 of the lowest paths, and a lower one may exist. Moves between sites and conformers are taken to be faster than the step. One calculator jumped between all these structures, which is the likely cause of any warning on its trajectory's energy.", "known_errors": ["Against 15 barriers of small molecules on Ru, Rh, Ir and NiAl, derived from measurements (three are those of functionals that match molecular beams, one of them RPBE), the mean absolute error was 0.41 eV (46% of the mean size) in rev-vdW-DF2, 0.50 (55%) in r²SCAN+rVV10, 0.35 (39%) in optB88-vdW and 0.16 (18%) in RPBE. On average rev-vdW-DF2 put the 7 from the gas 0.56 eV (77%) too low, the 5 splittings on the surface 0.29 eV (31%) too low and the 3 recombinations 0.28 eV (22%) too high. In rev-vdW-DF2, 29 differences between them of over 0.2 eV (0.87 on average) were 58% off, and 86% had the right sign. So rev-vdW-DF2 missed our pass mark (0.2 eV and 25%, with differences under 50% off and 85% right in sign). RPBE met it. Trends between faces are barely tested. No measured case had a halogen, a precursor or a large ligand, or was on Mo or a silicide.", "A random 162 steps were searched again on PET-MAD alone, about three times as hard and from another seed. In rev-vdW-DF2 its top was over 0.1 eV lower (about 14% of a typical barrier) in 24, and that much higher in 11. Only 10 of the lower ones were converged saddles that lead to the products, and those were at most 0.5 eV lower.", "As a test of the program alone, VASP made r²SCAN+rVV10 single points on the same structures for 1099 steps of smaller fragments without spin. Its barriers differed from our DFT code's by a mean 0.004 eV (0.6% of their mean size), and by at most 0.03."], "outcome": "The top is a saddle that was converged on DFT's forces, with a negative curvature along its mode. DFT relaxations from its two sides gave the structures before and after it. Those could stop at 0.05 eV/Å, so either may be a shelf and no true minimum.", "top_above_the_reactants_eV": {"rev-vdW-DF2": 1.04, "r²SCAN+rVV10": 1.18, "optB88-vdW": 1.04, "RPBE": 1.12, "range": "0.14 eV, 13% of their mean size (0.14 eV without RPBE)"}, "reaction_energy_eV": {"rev-vdW-DF2": -0.19, "r²SCAN+rVV10": -0.14, "optB88-vdW": -0.19, "RPBE": 0.02, "range": "0.21 eV, 156% of their mean size (0.05 eV without RPBE)", "signs": "too near zero to tell"}, "rates": {"about": "By transition-state theory, at kT/h over the highest in free energy of the top and the two sides, with no tunnelling, diffusion or count of equivalent paths. Where two fragments meet, a constant is per site, and is to be multiplied by both coverages. The adsorbate's atoms vibrate harmonically on a rigid slab, with imaginary modes and those under 50 cm⁻¹ raised to that, which understates the entropy of what is loosely bound.", "°C": [200, 300, 400], "forward": {"rev-vdW-DF2_zero_point_change_to_the_top_eV": -0.23, "rev-vdW-DF2_prefactor_over_the_top_at_300_°C_per_s": "1.1e+13", "log10_rate_constant_per_s": {"rev-vdW-DF2": [4.3, 5.9, 7.1], "r²SCAN+rVV10": [2.8, 4.7, 6.0], "optB88-vdW": [4.4, 6.0, 7.1], "RPBE": [3.5, 5.2, 6.5], "range": [1.6, 1.3, 1.1], "range_without_RPBE": [1.6, 1.3, 1.1]}}, "backward": {"rev-vdW-DF2_zero_point_change_to_the_top_eV": -0.09, "rev-vdW-DF2_prefactor_over_the_top_at_300_°C_per_s": "2.0e+13", "log10_rate_constant_per_s": {"rev-vdW-DF2": [1.0, 3.2, 4.8], "r²SCAN+rVV10": [0.1, 2.4, 4.1], "optB88-vdW": [1.1, 3.3, 4.9], "RPBE": [2.5, 4.4, 5.8], "range": [2.4, 2.0, 1.7], "range_without_RPBE": [1.0, 0.9, 0.8]}}}, "in_rev-vdW-DF2": {"apart": {"CNH2*": "C to 2 Si and 2 Ti; N to 1 Si", "CNH*": "C to 1 Si and 2 Ti; N to 1 Si and 1 Ti", "H*": "H to 1 Si"}, "along_the_path": {"before": {"eV_against_the_top_on_the_structures_mesh": -0.84, "parting_N2–H3_Å": 1.02, "bonded": "C to 1 Si and 2 Ti; N to 1 Ti"}, "top": {"eV_against_the_top_on_the_structures_mesh": 0.0, "parting_N2–H3_Å": 1.56, "bonded": "C to 1 Si and 2 Ti; N to 1 Ti; H to 1 Si"}, "after": {"eV_against_the_top_on_the_structures_mesh": -0.93, "parting_N2–H3_Å": 2.44, "bonded": "C to 1 Si and 2 Ti; N to 1 Si and 1 Ti; H to 1 Si"}}, "at_the_top": {"bonds_to_the_slab_Å": {"C1–Si(s)": [1.91], "C1–Ti(s)": [2.17, 2.38], "N2–Ti(s)": [2.53], "H3–Si(s)": [1.63]}, "own_bonds_Å": {"C1–N2": 1.31, "N2–H4": 1.03}, "bader_charge_e": -1.49, "bader_charges_e": {"C1": -0.47, "N2": -1.12, "H3": -0.27, "H4": 0.37}, "work_function_eV": {"clean": 4.95, "with_it": 4.79}, "d_band_centre_of_the_bonded_atoms_when_clean_eV": 1.01, "largest_move_of_a_slab_atom_Å": 0.41, "wavenumbers_cm-1": "747i 174 293 336 412 464 578 622 1070 1145 1390 3240", "structure_Å": "C1 0.00 0.00 0.53; N2 -1.04 0.15 1.31; H3 -2.41 -0.36 0.77; H4 -1.11 1.01 1.87; Ti(s) 1.01 -1.21 -0.96; Ti(s) -1.49 1.02 -1.02; Si(s) 1.21 1.41 0.08; Si(s) -3.36 -1.00 -0.39"}}, "run_times": ["a search for a fragment's poses with the learned potential PET-MAD (94 atoms): 243 s on 16 vCPUs (Intel Xeon).", "a search for a step's saddles with the learned potential PET-MAD (94 atoms): 771 s on 16 vCPUs (AMD EPYC).", "rev-vdW-DF2 search for a saddle and its ends in our DFT code, with the learned potential PET-MAD choosing the steps (94 atoms): 349 s on 16 vCPUs (AMD EPYC).", "rev-vdW-DF2 relaxation of a slab in our DFT code (90 atoms): 52 s on 16 vCPUs (Intel Xeon).", "rev-vdW-DF2 single point on a slab in our DFT code, with a search for lower electronic states, 3 runs (90 to 94 atoms): 31 to 808 s each on 16 vCPUs (AMD EPYC, Intel Xeon).", "r²SCAN+rVV10 single point on a slab in our DFT code, with a search for lower electronic states, 2 runs (90 to 94 atoms): 119 to 311 s each on 16 vCPUs (AMD EPYC, Intel Xeon).", "optB88-vdW single point on a slab in our DFT code, with a search for lower electronic states, 2 runs (90 to 94 atoms): 33 to 94 s each on 16 vCPUs (AMD EPYC, Intel Xeon).", "RPBE single point on a slab in our DFT code, with a search for lower electronic states, 2 runs (90 to 94 atoms): 44 to 76 s each on 16 vCPUs (AMD EPYC, Intel Xeon).", "searches for saddles and their ends with a learned potential, and not DFT (94 atoms): 24 s on one shared H100.", "rev-vdW-DF2 force constants of an adsorbate by finite differences in our DFT code (94 atoms): 628 s on 16 vCPUs (Intel Xeon)."]}